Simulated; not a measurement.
{"material": "amorphous SiO₂/largely crystalline HfO₂ with an oxide layer of 50% Ga and 50% Zr", "family": "dipole layers between amorphous silica and largely crystalline hafnia", "design": {"dopant": "Zr", "codopant": "Ga", "share": 50}, "added_cations_1e14_per_cm2": {"Ga": 3.63, "Zr": 3.63}, "method": "Learned potentials made this structure. NEP89 quenched the two films, and PET-MAD relaxed them, and then, with every mass set to 25 u, melted the middle of the stack at 5000 K, held it at 3200 K for 4.5 ps, cooled it to 1400 K in 9 ps and then to 100 K, and relaxed it. r²SCAN at 500 eV (PAW, Γ point, dipole correction) then relaxed it for up to 12 steps, towards 0.12 eV/Å. Atoms tagged 0 stayed where the potentials put them, and those tagged 2 moved as one body. The undoped stacks' and crystalline oxides' values were calculated beforehand in the DFT code, with the same PAW files. A threshold shift is the vacuum step of a blank, which is the same stack with a layer of HfO₂, less this stack's.", "check_against_measurements": "This method missed its check: for six elements, differences between mean shifts were 0.32 V off, where 0.25 was allowed and predicting no change gives 0.44. That supports a large change's direction, and not its size. The other quantities are unchecked. No measured shift was compared for Ga. No measured shift was compared for Zr.", "limits": "There is no silicon channel, gate metal or fixed charge, and the layer was put at the interface by hand. The potentials have no explicit long-range electrostatics. PET-MAD's energies favour large dipoles more than r²SCAN's do, so it probably exaggerates differences between layers. The slab's free faces can set its gap. The melt's height is fixed by an assumed volume for each oxide, which the added thickness mostly repeats.", "note": "This is one small glass. Its step scatters from glass to glass by 0.6 to 1.2 V, depending on the layer, so only the mean of many is a prediction. A state's shares are as the DFT code divides it among the atoms, and another division would give other shares.", "zero_of_the_shifts": "The blank only adds HfO₂ to HfO₂, which should shift nothing, yet its vacuum step lies 0.26 ± 0.05 V from that of the stack with no layer, for an unknown cause. So the zero of these shifts is unsure by about that much, and those from the blank were mostly more negative than the measured ones.", "threshold_shift_of_all_cells_V": {"mean": 0.006, "standard_error": 0.062, "cells": 125, "mean_from_the_stack_with_no_layer": 0.278}, "r2SCAN": {"vacuum_step_hafnia_less_silica_eV": -1.833, "slab_gap_eV": 4.093, "highest_filled_state_shares": {"Si": 0.01, "O": 0.95, "Hf": 0.02, "Ga": 0.0, "Zr": 0.02}, "lowest_empty_state_shares": {"Si": 0.0, "O": 0.39, "Hf": 0.6, "Ga": 0.0, "Zr": 0.0}, "threshold_shift_V": 0.307, "largest_force_left_eV_per_angstrom": 0.326, "dopants": {"Ga": {"effective_coordination_number": 4.02, "oxygen_bond_angstrom": 1.865, "share_of_its_oxygens_on_Si": 0.5, "share_of_its_oxygens_on_Hf": 0.44}, "Zr": {"effective_coordination_number": 4.73, "oxygen_bond_angstrom": 2.052, "share_of_its_oxygens_on_Si": 0.11, "share_of_its_oxygens_on_Hf": 0.78}}, "Si_O_Si_bridges": 42, "oxygens_on_one_Si": 12, "O_O_bonds": 0}, "structure_from_the_learned_potentials": {"cell_angstrom": [10.5, 10.5, 29.0], "elements": "Si Si O O Si O Si O Si Si O O O O O O Si O O Si O O Si O O O O O Si O O O O Si O O Si Si O O Si O Si Si O O Si Si O O O O O O Si O O O O O O O Si O O Si O Si Si O O Si O O O Hf Hf O Hf Hf O Hf Hf O O O O O O Hf O O O O O O O O O Hf Hf O O O Hf Hf O O O Hf O O O O Hf O Hf O O Hf Hf O Hf Hf Hf Hf O O O O O Hf O Hf O O O O O Hf O O O Hf Ga Zr O O Zr O Ga O O O O Zr O O O O Zr Ga Ga O O O", "tags": "1010111100011110001000011011000000011001111000111010100111000110000100011122122211121221221112212221211211121222212111221211212111222211212111221111111111111111111111", "positions_angstrom": [[9.728, 2.961, 11.986], [3.743, 7.962, 6.266], [10.194, 10.14, 13.207], [6.683, 7.696, 8.161], [9.674, 6.061, 12.2], [1.187, 7.823, 9.589], [6.171, 10.11, 12.215], [2.674, 5.582, 9.263], [7.82, 4.75, 7.319], [2.595, 2.684, 7.595], [5.491, 1.182, 6.432], [10.044, 3.002, 13.539], [5.385, 8.938, 12.96], [5.697, 1.073, 12.859], [5.959, 10.084, 10.602], [7.615, 5.301, 8.837], [2.109, 6.927, 8.575], [10.08, 1.79, 8.432], [6.173, 6.575, 10.62], [6.416, 6.373, 9.045], [4.412, 10.348, 8.394], [3.906, 3.559, 7.914], [4.159, 0.345, 6.858], [7.762, 9.907, 12.414], [8.577, 6.329, 13.549], [9.396, 4.462, 7.156], [4.503, 3.05, 14.388], [3.932, 1.162, 10.525], [6.806, 7.455, 6.549], [1.114, 6.364, 7.443], [6.284, 1.548, 8.929], [2.072, 2.208, 9.032], [2.573, 7.153, 5.414], [4.028, 4.717, 9.035], [5.128, 5.672, 8.382], [0.183, 3.196, 10.684], [10.091, 8.152, 9.775], [6.64, 1.864, 7.363], [7.368, 5.939, 6.294], [3.821, 6.623, 11.837], [2.716, 0.564, 11.469], [8.879, 4.52, 11.923], [9.234, 10.388, 11.932], [9.496, 8.738, 6.621], [3.752, 9.564, 5.966], [1.523, 3.654, 6.922], [4.363, 1.554, 13.739], [0.658, 1.954, 9.721], [4.582, 4.411, 10.537], [0.493, 5.216, 5.226], [0.62, 6.1, 12.878], [6.892, 3.44, 7.086], [2.794, 9.487, 11.705], [9.544, 8.254, 8.182], [1.056, 6.641, 5.851], [9.534, 6.939, 10.833], [9.681, 9.513, 10.587], [9.05, 1.512, 11.596], [3.296, 7.754, 7.83], [2.926, 1.389, 6.705], [8.011, 1.134, 6.966], [1.212, 0.85, 10.823], [5.058, 5.693, 11.48], [10.473, 7.84, 5.669], [5.292, 7.533, 5.933], [9.605, 1.288, 6.938], [10.063, 10.273, 6.556], [5.15, 0.577, 9.634], [0.107, 3.94, 6.218], [7.954, 8.522, 6.079], [10.096, 2.412, 5.829], [9.167, 6.444, 15.194], [6.473, 2.038, 16.504], [10.051, 5.112, 15.482], [1.914, 4.009, 21.957], [8.633, 0.508, 23.339], [5.248, 3.608, 16.116], [4.632, 7.514, 21.764], [3.387, 0.51, 23.348], [6.048, 2.26, 22.238], [10.238, 7.656, 15.058], [1.702, 9.381, 18.126], [9.343, 3.221, 15.484], [9.884, 4.012, 21.753], [0.646, 0.693, 18.248], [9.883, 0.511, 21.757], [4.683, 2.264, 23.715], [0.24, 9.259, 19.982], [4.632, 0.514, 21.761], [0.8, 5.76, 22.239], [0.567, 7.453, 18.125], [8.189, 0.229, 18.695], [0.663, 2.344, 20.095], [9.881, 7.512, 21.754], [1.913, 7.512, 21.959], [8.032, 10.021, 15.619], [9.931, 2.263, 23.713], [7.491, 9.261, 23.763], [7.49, 5.756, 23.768], [7.273, 2.129, 18.395], [6.047, 9.26, 22.241], [6.289, 4.103, 18.18], [8.623, 5.569, 19.205], [2.24, 2.261, 23.774], [9.797, 7.322, 19.658], [9.833, 0.697, 19.715], [3.324, 5.623, 19.303], [2.241, 9.261, 23.773], [1.15, 9.489, 16.29], [3.385, 7.51, 23.35], [7.162, 0.51, 21.947], [4.633, 4.018, 21.763], [1.912, 0.51, 21.96], [5.787, 9.263, 20.184], [0.8, 2.26, 22.242], [8.62, 2.403, 19.962], [7.028, 6.114, 17.983], [8.128, 7.92, 18.758], [9.932, 9.257, 23.713], [8.636, 7.507, 23.34], [9.839, 3.958, 19.441], [7.489, 2.258, 23.762], [4.398, 0.396, 19.602], [4.348, 7.476, 19.625], [0.799, 9.26, 22.242], [1.79, 5.874, 17.964], [7.163, 4.01, 21.948], [5.701, 7.621, 18.164], [0.957, 4.007, 18.056], [3.108, 0.486, 18.015], [7.159, 7.508, 21.955], [3.385, 4.01, 23.35], [9.931, 5.758, 23.71], [8.636, 4.008, 23.338], [0.549, 5.7, 20.073], [8.865, 3.239, 17.594], [4.682, 5.761, 23.725], [2.191, 5.95, 16.01], [2.239, 5.761, 23.77], [4.68, 3.997, 19.53], [3.22, 9.209, 19.834], [5.75, 5.792, 20.081], [4.684, 9.263, 23.719], [6.045, 5.758, 22.246], [3.726, 8.249, 12.625], [6.089, 10.442, 15.902], [3.788, 3.4, 17.583], [4.426, 0.606, 15.045], [4.107, 7.234, 16.004], [2.99, 1.381, 12.876], [7.43, 4.757, 13.295], [7.99, 6.529, 16.274], [5.309, 5.628, 16.282], [7.503, 3.786, 14.809], [5.779, 0.077, 17.998], [10.015, 10.067, 15.203], [3.354, 2.288, 19.899], [5.803, 5.116, 12.781], [10.153, 1.451, 15.733], [3.116, 7.695, 17.774], [2.073, 2.232, 18.396], [1.344, 6.741, 14.491], [6.943, 9.275, 18.732], [2.96, 7.665, 14.269], [5.383, 8.62, 15.773], [5.854, 2.172, 19.946]]}, "structure_after_r2SCAN": {"cell_angstrom": [10.5, 10.5, 29.0], "elements": "Si Si O O Si O Si O Si Si O O O O O O Si O O Si O O Si O O O O O Si O O O O Si O O Si Si O O Si O Si Si O O Si Si O O O O O O Si O O O O O O O Si O O Si O Si Si O O Si O O O Hf Hf O Hf Hf O Hf Hf O O O O O O Hf O O O O O O O O O Hf Hf O O O Hf Hf O O O Hf O O O O Hf O Hf O O Hf Hf O Hf Hf Hf Hf O O O O O Hf O Hf O O O O O Hf O O O Hf Ga Zr O O Zr O Ga O O O O Zr O O O O Zr Ga Ga O O O", "tags": "1010111100011110001000011011000000011001111000111010100111000110000100011122122211121221221112212221211211121222212111221211212111222211212111221111111111111111111111", "positions_angstrom": [[9.586, 2.832, 11.8], [3.743, 7.962, 6.266], [10.181, 9.951, 12.999], [6.683, 7.696, 8.161], [9.627, 5.831, 11.985], [1.187, 7.807, 9.594], [6.154, 10.19, 12.099], [2.663, 5.559, 9.237], [7.82, 4.75, 7.319], [2.595, 2.684, 7.595], [5.491, 1.182, 6.432], [9.875, 2.718, 13.336], [5.328, 9.192, 13.063], [5.707, 1.198, 12.597], [5.908, 9.996, 10.521], [7.615, 5.301, 8.837], [2.109, 6.927, 8.575], [10.08, 1.79, 8.432], [6.259, 6.587, 10.619], [6.416, 6.373, 9.045], [4.412, 10.348, 8.394], [3.906, 3.559, 7.914], [4.159, 0.345, 6.858], [7.713, 9.931, 12.38], [8.577, 6.135, 13.326], [9.396, 4.462, 7.156], [4.537, 3.272, 13.902], [3.929, 1.182, 10.491], [6.806, 7.455, 6.549], [1.114, 6.364, 7.443], [6.284, 1.548, 8.929], [2.072, 2.208, 9.032], [2.573, 7.153, 5.414], [4.028, 4.717, 9.035], [5.128, 5.672, 8.382], [0.162, 3.166, 10.632], [10.077, 8.06, 9.726], [6.64, 1.864, 7.363], [7.368, 5.939, 6.294], [3.823, 6.856, 11.494], [2.69, 0.565, 11.396], [8.72, 4.346, 11.716], [9.191, 10.3, 11.787], [9.496, 8.738, 6.621], [3.752, 9.564, 5.966], [1.523, 3.654, 6.922], [4.389, 1.724, 13.474], [0.652, 1.931, 9.685], [4.601, 4.468, 10.556], [0.493, 5.216, 5.226], [0.592, 5.733, 12.608], [6.892, 3.44, 7.086], [2.79, 9.504, 11.652], [9.544, 8.254, 8.182], [1.056, 6.641, 5.851], [9.502, 6.803, 10.692], [9.584, 9.401, 10.488], [8.992, 1.38, 11.311], [3.296, 7.754, 7.83], [2.926, 1.389, 6.705], [8.011, 1.134, 6.966], [1.186, 0.803, 10.76], [5.024, 5.826, 11.415], [10.473, 7.84, 5.669], [5.292, 7.533, 5.933], [9.605, 1.288, 6.938], [10.063, 10.273, 6.556], [5.142, 0.583, 9.607], [0.107, 3.94, 6.218], [7.954, 8.522, 6.079], [10.096, 2.412, 5.829], [9.207, 6.049, 14.956], [7.033, 1.626, 15.926], [9.905, 4.634, 15.241], [2.071, 3.517, 21.449], [8.79, 0.016, 22.831], [5.462, 3.109, 15.674], [4.789, 7.021, 21.255], [3.544, 0.018, 22.84], [6.204, 1.767, 21.73], [10.321, 7.218, 14.81], [1.815, 8.904, 17.675], [9.068, 2.734, 15.212], [10.041, 3.52, 21.244], [0.772, 0.23, 17.754], [10.04, 0.019, 21.248], [4.84, 1.771, 23.207], [0.399, 8.772, 19.482], [4.789, 0.022, 21.252], [0.957, 5.268, 21.73], [0.641, 6.966, 17.626], [8.346, -0.308, 18.236], [0.81, 1.849, 19.611], [10.038, 7.019, 21.245], [2.07, 7.02, 21.45], [7.99, 9.375, 15.424], [10.088, 1.77, 23.205], [7.648, 8.769, 23.254], [7.647, 5.264, 23.259], [7.415, 1.59, 17.984], [6.204, 8.768, 21.732], [6.435, 3.535, 17.729], [8.758, 5.086, 18.777], [2.397, 1.768, 23.266], [9.891, 6.835, 19.162], [9.979, 0.197, 19.224], [3.459, 5.137, 18.88], [2.398, 8.768, 23.265], [1.236, 9.078, 15.853], [3.542, 7.018, 22.842], [7.319, 0.018, 21.439], [4.79, 3.525, 21.255], [2.069, 0.018, 21.452], [5.932, 8.811, 19.646], [0.957, 1.768, 21.734], [8.755, 1.872, 19.521], [7.076, 5.628, 17.64], [8.174, 7.431, 18.395], [10.089, 8.764, 23.205], [8.793, 7.014, 22.831], [9.981, 3.467, 18.988], [7.646, 1.765, 23.254], [4.535, -0.068, 19.113], [4.463, 7.026, 19.149], [0.956, 8.767, 21.733], [1.888, 5.385, 17.576], [7.32, 3.518, 21.44], [5.777, 7.217, 17.639], [1.101, 3.51, 17.6], [3.234, -0.018, 17.548], [7.316, 7.016, 21.447], [3.542, 3.518, 22.841], [10.088, 5.265, 23.202], [8.792, 3.515, 22.83], [0.704, 5.228, 19.567], [8.995, 2.816, 17.274], [4.839, 5.269, 23.216], [2.293, 5.506, 15.603], [2.396, 5.268, 23.261], [4.787, 3.49, 19.03], [3.355, 8.742, 19.387], [5.913, 5.336, 19.542], [4.841, 8.77, 23.211], [6.202, 5.266, 21.738], [3.72, 8.298, 12.58], [6.134, 10.057, 15.346], [3.944, 2.908, 17.171], [4.669, 1.044, 14.946], [4.205, 6.751, 15.661], [2.959, 1.366, 12.808], [7.261, 4.75, 13.103], [7.974, 6.211, 15.944], [5.386, 5.15, 16.041], [7.302, 3.595, 14.464], [5.949, -0.198, 17.492], [9.997, 9.625, 14.958], [3.482, 1.795, 19.438], [5.677, 5.489, 12.852], [9.977, 0.994, 15.433], [3.185, 7.185, 17.393], [2.215, 1.75, 17.91], [1.41, 6.374, 14.172], [7.03, 8.811, 18.108], [2.987, 7.367, 14.017], [5.046, 8.47, 15.525], [5.985, 1.675, 19.501]]}, "run_times": ["melt and quench of 2 cells with the learned potential PET-MAD, 64 runs (166 atoms): 2,154 to 4,766 s each on 4 vCPUs (AMD EPYC, Intel Xeon).", "r²SCAN relaxation, 128 runs (166 atoms): 99 to 749 s each on 16 vCPUs (AMD EPYC, Intel Xeon).", "HSE06 single point, 4 runs (166 atoms): 464 to 892 s each on 16 vCPUs (AMD EPYC, Intel Xeon)."]}